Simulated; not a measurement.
{"formula": "Na2CdBr2Cl2", "space_group": "Cmmm", "property": "band gap", "method": {"name": "HSE06, without phonons or spin–orbit coupling, but for the values that name the coupling", "program": "dft"}, "notes": ["Coordinates of k are in the reciprocal axes of the conventional cell."], "values": {"band_gap_eV": 4.38, "gap_type": "indirect", "valence_top_at": "zone-boundary point k = (0, 1, 0.5)", "conduction_bottom_at": "Γ", "least_direct_gap_eV": 4.43, "least_direct_gap_at": "Γ", "band_gap_with_spin_orbit_eV": 4.35}, "structure": {"cell": {"a": 7.787, "b": 11.749, "c": 3.936}, "sites": [["Na", "4e", 0.25, 0.25, 0], ["Cd", "2c", 0.5, 0, 0.5], ["Br", "4g", 0.2498, 0, 0], ["Cl", "4j", 0, 0.2723, 0.5]], "relaxed_in": "r²SCAN+rVV10", "starting_structure": "a calculated one, made by putting other elements into a structure from the Materials Project or the Crystallography Open Database and relaxing it with the learned potential PET-OMat"}, "ground_state": {"method": "r²SCAN+rVV10", "program": "dft", "energy_above_hull_meV_per_atom": 10, "band_gap_eV": 3.73, "magnetic_order": "none"}, "notes_on_the_results": {"notes": ["The gap with spin–orbit coupling is HSE06's, less the 0.03 eV that the coupling takes from the gap in r²SCAN on this structure.", "The remaining notes are on the crystal's structure and ground state.", "The crystal's relaxation began in space group Pbam with 14 atoms in the primitive cell, and ended within 0.03 Å of the higher symmetry of space group Cmmm."], "on_the_method": {"known_error": "In our tests on ten ionic halides to which it gave 4 to 6 eV, HSE06 was 1.1 to 2.6 eV narrower than the measured band gap."}}, "run_times": {"this_property": ["HSE06 single point with band energies (7 atoms, 45 k-points, bands at 5 k-points): 9 s on 16 vCPUs (Intel Xeon).", "r²SCAN single point, 2 runs (7 atoms): 7 s (54 k-points) and 11 s (224 k-points) on 4 vCPUs (Intel Xeon).", "r²SCAN single point with band energies, 3 runs (7 atoms, 54 k-points): from 9 s (bands at 23 k-points) to 13 s (bands at 82 k-points) on 4 vCPUs (Intel Xeon), summing to 31 s.", "r²SCAN+SOC single point with band energies (7 atoms, 54 k-points, with a search for the band edges over many further k-points): 6 s on 16 vCPUs (AMD EPYC).", "Together these used 7.3 vCPU-minutes.", "Of these, the runs added for a study of the band edges with spin–orbit coupling (methods run: r²SCAN, r²SCAN+SOC) used 4.9 vCPU-minutes.", "A calculation may also rest on runs that weren't added for it."]}}